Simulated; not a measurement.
{"series": "Ions by the loss of C2H4 from MH3(C2H4), in the gas", "what_changes": "the central atom, M", "about": "These values are gathered from the members' own records, and the series may have further members that aren't given here. A pair of members is compared in the methods that have both. The methods disagree on it if two put it in opposite orders, each by more than any stated margin, and it's otherwise too close to tell if one is within that margin. Signs are counted likewise. A percentage is null where the mean size is within the margin. Agreement between methods doesn't show that they're right.", "quantities": [{"quantity": "the threshold at 0 K of dissociative ionisation, in eV", "methods_and_checks": ["A threshold is the least energy that an electron has to bring for the parts at rest, with no barrier or resonance calculated, and a negative one means that the step gives out energy. Single points in PySCF, in a triple-zeta basis with diffuse functions (quadruple zeta for CCSD(T)), on ωB97X-D3(BJ) structures, with a shared spin–orbit shift and, unless the value is vertical, zero-point energy. A member may never have been made. Each ion has the lowest form that any start reached. Other isomers weren't searched for, and may lie lower. The check that follows covers only the members that are marked as within it. On 16 measured thresholds of dissociative ionisation (of halomethanes, three hydrides and three carbonyls), ωB97M-V is off by a mean of 0.25 eV (2.1%), which passes the limit of 3% that was set beforehand, as do its trends."], "members": [{"member": "e⁻ + AlH3(C2H4) → AlH3⁺ + C2H4 + 2 e⁻", "ωB97M-V": 10.81, "PBE0-D3(BJ)": 10.72, "r²SCAN-D4": 10.67, "B2GP-PLYP-D3(BJ)": 10.72, "CCSD(T)": 10.85}, {"member": "e⁻ + GaH3(C2H4) → GaH3⁺ (as loosely held pieces) + C2H4 + 2 e⁻", "note": "GaH3⁺ has 1 stretched or broken Ga–H bond (2.17 Å). Without the long bond, its pieces are GaH2 (Hirshfeld charge +0.82) and H (Hirshfeld charge +0.18). So this value isn't comparable with an intact ion's.", "ωB97M-V": 10.58, "PBE0-D3(BJ)": 10.48, "r²SCAN-D4": 10.57, "B2GP-PLYP-D3(BJ)": 10.48, "CCSD(T)": 10.61}, {"member": "e⁻ + InH3(C2H4) → InH3⁺ (as loosely held pieces) + C2H4 + 2 e⁻", "note": "InH3⁺ has 1 stretched or broken In–H bond (2.45 Å). Without the long bond, its pieces are InH2 (Hirshfeld charge +0.85) and H (Hirshfeld charge +0.15). So this value isn't comparable with an intact ion's.", "ωB97M-V": 9.98, "PBE0-D3(BJ)": 9.81, "r²SCAN-D4": 9.87, "B2GP-PLYP-D3(BJ)": 9.83, "CCSD(T)": 9.94}], "agreement": {"margin": 0.05, "all methods": {"on_each_member's_sign": {"agree": 3, "disagree": 0}, "on_each_pair's_order": {"agree": 3, "disagree": 0}}, "PBE0-D3(BJ) against ωB97M-V": {"on_each_member's_sign": {"agree": 3, "disagree": 0}, "on_each_pair's_order": {"agree": 3, "disagree": 0}, "mean_difference": -0.12, "mean_absolute_difference_as_percent_of_the_mean_size": 1.1, "mean_absolute_difference_in_changes_between_members_as_percent_of_their_mean_size": 9.6}, "r²SCAN-D4 against ωB97M-V": {"on_each_member's_sign": {"agree": 3, "disagree": 0}, "on_each_pair's_order": {"agree": 3, "disagree": 0}, "mean_difference": -0.0867, "mean_absolute_difference_as_percent_of_the_mean_size": 0.8, "mean_absolute_difference_in_changes_between_members_as_percent_of_their_mean_size": 15.7}, "B2GP-PLYP-D3(BJ) against ωB97M-V": {"on_each_member's_sign": {"agree": 3, "disagree": 0}, "on_each_pair's_order": {"agree": 3, "disagree": 0}, "mean_difference": -0.113, "mean_absolute_difference_as_percent_of_the_mean_size": 1.1, "mean_absolute_difference_in_changes_between_members_as_percent_of_their_mean_size": 7.2}, "CCSD(T) against ωB97M-V": {"on_each_member's_sign": {"agree": 3, "disagree": 0}, "on_each_pair's_order": {"agree": 3, "disagree": 0}, "mean_difference": 0.01, "mean_absolute_difference_as_percent_of_the_mean_size": 0.4, "mean_absolute_difference_in_changes_between_members_as_percent_of_their_mean_size": 9.6}}}, {"quantity": "the threshold at 0 K of dissociative attachment, with the electron on what remains, in eV", "methods_and_checks": ["A threshold is the least energy that an electron has to bring for the parts at rest, with no barrier or resonance calculated, and a negative one means that the step gives out energy. Single points in PySCF, in a triple-zeta basis with diffuse functions (quadruple zeta for CCSD(T)), on ωB97X-D3(BJ) structures, with a shared spin–orbit shift and, unless the value is vertical, zero-point energy. A member may never have been made. Each ion has the lowest form that any start reached. Other isomers weren't searched for, and may lie lower. Thresholds of attachment aren't checked against measurements."], "members": [{"member": "e⁻ + AlH3(C2H4) → AlH3⁻ + C2H4", "ωB97M-V": 0.18, "PBE0-D3(BJ)": 0.01, "r²SCAN-D4": -0.06, "B2GP-PLYP-D3(BJ)": 0.13, "CCSD(T)": 0.02}, {"member": "e⁻ + GaH3(C2H4) → GaH3⁻ + C2H4", "ωB97M-V": 0.09, "PBE0-D3(BJ)": 0.03, "r²SCAN-D4": -0.04, "B2GP-PLYP-D3(BJ)": 0.13, "CCSD(T)": 0.03}, {"member": "e⁻ + InH3(C2H4) → InH3⁻ + C2H4", "ωB97M-V": -0.18, "PBE0-D3(BJ)": -0.23, "r²SCAN-D4": -0.29, "B2GP-PLYP-D3(BJ)": -0.12, "CCSD(T)": -0.24}], "agreement": {"margin": 0.05, "all methods": {"on_each_member's_sign": {"agree": 1, "disagree": 1, "too_close_to_tell": 1}, "on_each_pair's_order": {"agree": 2, "disagree": 0, "too_close_to_tell": 1}}, "PBE0-D3(BJ) against ωB97M-V": {"on_each_member's_sign": {"agree": 1, "disagree": 0, "too_close_to_tell": 2}, "on_each_pair's_order": {"agree": 2, "disagree": 0, "too_close_to_tell": 1}, "mean_difference": -0.0933, "mean_absolute_difference_as_percent_of_the_mean_size": 62.2, "mean_absolute_difference_in_changes_between_members_as_percent_of_their_mean_size": 33.3}, "r²SCAN-D4 against ωB97M-V": {"on_each_member's_sign": {"agree": 1, "disagree": 1, "too_close_to_tell": 1}, "on_each_pair's_order": {"agree": 2, "disagree": 0, "too_close_to_tell": 1}, "mean_difference": -0.16, "mean_absolute_difference_as_percent_of_the_mean_size": 106.7, "mean_absolute_difference_in_changes_between_members_as_percent_of_their_mean_size": 36.1}, "B2GP-PLYP-D3(BJ) against ωB97M-V": {"on_each_member's_sign": {"agree": 3, "disagree": 0}, "on_each_pair's_order": {"agree": 2, "disagree": 0, "too_close_to_tell": 1}, "mean_difference": 0.0167, "mean_absolute_difference_as_percent_of_the_mean_size": 33.3, "mean_absolute_difference_in_changes_between_members_as_percent_of_their_mean_size": 30.6}, "CCSD(T) against ωB97M-V": {"on_each_member's_sign": {"agree": 1, "disagree": 0, "too_close_to_tell": 2}, "on_each_pair's_order": {"agree": 2, "disagree": 0, "too_close_to_tell": 1}, "mean_difference": -0.0933, "mean_absolute_difference_as_percent_of_the_mean_size": 62.2, "mean_absolute_difference_in_changes_between_members_as_percent_of_their_mean_size": 27.8}}}]}